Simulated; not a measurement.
{"material": "amorphous Zr₆₇Ti₂₅Ta₈ oxide", "nominal_atomic_percent": {"O": 67.11, "Ta": 2.63, "Ti": 8.22, "Zr": 22.04}, "how_its_cells_were_made": "The learned potential PET-MAD-S 1.6 cooled 6 melts of about 99 atoms (starting temperature 3500 to 3900 K) at 77 to 87 K/ps, with its pressure corrected to DFT's, to 45% of their starting temperature, and then to 300 K in a few ps. VASP, in r²SCAN+rVV10 without spin, then relaxed each glass's atoms and volume at 0 K. Springs kept the hot anions from pairing. So fast a quench leaves more disorder than a real glass has, and the composition may really crystallise or unmix.", "cells": 6, "density": {"method": "The volume that VASP's r²SCAN+rVV10 gave after the learned potential's quench.", "known_error": "It was 4% from the measured density (root mean square) in 45 oxide glasses and dense films.", "g_per_cm3": 5.47}, "thermal_conductivity": {"method": "Calculated by the harmonic theory of Allen and Feldman, in r²SCAN+rVV10 without spin, by our plane-wave PAW DFT code. That relaxed each cell's atoms again at its volume, to 0.003 eV/Å, and found its force constants by perturbation theory, at 500 eV and Γ. They were interpolated to 4×4×4 wavevectors, with the long-ranged forces of the Born charges. A mode's diffusivity sums its couplings to the others by the heat flux, and we gave that sum's delta function a Gaussian's standard deviation of 1.1 to 1.2 meV, which is four spacings of the lower half of the modes. The modes have Bose–Einstein statistics, and the structure is frozen at every temperature. Anharmonicity, the long free paths of sound waves, any electrons' heat and a film's interfaces are left out.", "known_error": "It usually reads low, and it failed its check on films. For about 55 bulk oxide glasses at room temperature, it gave a median 0.8 of the measured value, and 0.65 to 1.1 for eight in ten. About a quarter of those were measured as diffusivities, which we multiplied by our own heat capacities. For 19 oxide and nitride films the median was 0.8 too, but that range was 0.5 to 1.6, and it predicted the changes between one laboratory's films no better than assuming none. In–Zn and In–Ga–Zn oxides read 0.45 to 0.75, and no oxide of Hf or Zr could be checked. Other temperatures are nearly unchecked, and the cold values can be much lower still, as Si₃N₄'s was at 100 K.", "numerical_tests": "In tests on three to fourteen oxide cells each, other k-points, a higher cutoff or HSE06 moved the value at 300 K by under 2%. Twice the atoms moved Al₂O₃'s by 2%, and SiO₂'s by −1 ± 8%. VASP's force constants, with our own sum, agreed within 3% in two cells.", "at_300_k_w_per_m_k": 1.04, "its_standard_error_over_the_cells": 0.02, "by_cell_at_300_k_w_per_m_k": {"1": 1.02, "2": 1.04, "3": 1.08, "4": 1.09, "5": 0.975, "6": 1.07}, "thermal_diffusivity_at_300_k_mm2_per_s": 0.406, "by_temperature_w_per_m_k": {"100 K": 0.474, "150 K": 0.692, "200 K": 0.851, "250 K": 0.964, "300 K": 1.04, "400 K": 1.14, "500 K": 1.2, "600 K": 1.23}}, "minimum_thermal_conductivity": {"method": "Cahill and Pohl's formula, for comparison, with the speeds of sound from Voigt's averages of VASP's r²SCAN+rVV10 elastic constants. For those a learned potential proposed how the ions follow a strain.", "known_error": "For about 75 oxides and nitrides, the value at 300 K was a median 1.0 times the measured one, and 0.7 to 1.6 for eight in ten. Such cells' Young's moduli average about a fifth under the measured ones, so the speeds are probably a tenth low.", "longitudinal_and_transverse_speeds_km_per_s": [5.95, 3.04], "at_300_k_w_per_m_k": 1.1, "at_high_temperature_w_per_m_k": 1.3}, "thermodynamics": {"method": "Our harmonic sums over the same r²SCAN+rVV10 modes of our DFT code, at constant volume.", "known_error": "They weren't checked against measurements. They leave out anharmonicity, expansion, the glass transition and the configurational entropy.", "heat_capacity_j_per_g_k": {"100 K": 0.176, "150 K": 0.281, "200 K": 0.365, "250 K": 0.426, "300 K": 0.471, "400 K": 0.528, "500 K": 0.56, "600 K": 0.58}, "vibrational_entropy_at_300_k_j_per_k_and_mole_of_atoms": 18.2, "zero_point_energy_mev_per_atom": 70.6}, "vibrations": {"method": "Our sums over the same harmonic r²SCAN+rVV10 modes and Allen–Feldman diffusivities of our DFT code, with the cells pooled. A participation ratio is 1 where all atoms share a mode's energy equally.", "known_error": "They weren't checked against measurements. In four cells of various glasses, VASP's wavenumbers agreed within about 5 cm⁻¹ (root mean square). So small a cell describes the lowest band poorly, and overstates a localised mode's participation ratio.", "columns": ["per cent of the modes", "their mean diffusivity in mm²/s", "per cent of the conductivity at 300 K", "their mean participation ratio at Γ", "per cent of the infrared intensity at Γ, by the Born charges of every cell"], "by_wavenumber_per_cm": {"0 to 50": [1.1, 1.21, 4.2, 0.15, 0.1], "50 to 100": [5.0, 0.613, 9.9, 0.25, 0.7], "100 to 150": [7.8, 0.507, 12.7, 0.31, 1.4], "150 to 200": [8.9, 0.46, 12.7, 0.37, 3.6], "200 to 250": [9.0, 0.426, 11.4, 0.44, 6.7], "250 to 300": [9.0, 0.383, 9.8, 0.45, 11.0], "300 to 350": [8.5, 0.353, 8.1, 0.46, 12.2], "350 to 400": [7.9, 0.343, 6.9, 0.43, 15.1], "400 to 450": [7.9, 0.349, 6.5, 0.42, 12.2], "450 to 500": [7.5, 0.316, 5.2, 0.4, 10.3], "500 to 550": [6.5, 0.289, 3.8, 0.35, 8.1], "550 to 600": [5.4, 0.293, 2.9, 0.31, 6.0], "600 to 650": [3.9, 0.302, 1.9, 0.29, 3.5], "650 to 700": [3.0, 0.334, 1.5, 0.3, 2.9], "700 to 750": [3.2, 0.296, 1.3, 0.27, 1.6], "750 to 800": [2.6, 0.222, 0.7, 0.2, 1.2], "800 to 850": [1.7, 0.19, 0.3, 0.13, 1.8], "850 to 900": [1.1, 0.195, 0.2, 0.08, 1.2], "900 to 950": [0.3, 0.184, 0.0, 0.04, 0.3]}}, "dielectric_response": {"method": "Perturbation theory in r²SCAN+rVV10 by our DFT code, on a shifted 2×2×2 mesh, with the ions' part from the harmonic modes at Γ. One soft mode can dominate that part in a cell, so these are medians over every cell.", "known_error": "These weren't themselves checked against measurements. In 356 oxide cells both constants were a median 2% above those of a method in VASP, whose static constant erred by about 25% against measured oxides. That one was 1.6 to 1.8 times too high for five of nine films with much La or Zr, and only 0.4 to 0.6 of the four highest measured constants, those of Nb₂O₅, SrTa₂O₆, LaLuO₃ and a bismuth borate.", "electronic_dielectric_constant": 5.0, "static_dielectric_constant": 24.5, "mean_born_charges_e": {"O": -2.6, "Ta": 6.05, "Ti": 5.03, "Zr": 5.33}}, "run_times": ["r²SCAN+rVV10 relaxation, perturbation theory with a field and Allen–Feldman sums in our DFT code, 6 runs (97 to 104 atoms): 481 to 594 s each on 16 vCPUs (AMD EPYC)."]}